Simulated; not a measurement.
{"formula": "ErPO4", "space_group": "I4_1/amd", "property": "the optical frequencies, with the atoms that move in each", "method": {"name": "lattice dynamics at Γ, starting from the crystal as relaxed in rev-vdW-DF2", "program": "VASP 6.6.1", "run_in": "rev-vdW-DF2", "as_run": ["VASP calculated the vibrations at Γ from displacements in rev-vdW-DF2, for the relaxed crystal."], "in_general": "The harmonic frequencies at the zone centre of the primitive cell are calculated in the ground state's own method and magnetic order, for a metal or an insulator. They leave out the longitudinal shift, anharmonicity and the rest of the zone, so they can't show that a crystal is stable. Against 15 or more crystals' measurements, r²SCAN's and HSE06's highest frequency was typically 2 or 3% off, more if soft. Our DFT code gives the force constants, or VASP the forces on displaced atoms, from which our own scripts take them. The scripts impose the crystal's symmetry and the acoustic sum rule, and find the modes.", "caveats": ["Our PAW files hold the 4f electrons of Er in the core, as those of a trivalent ion, so its 4f moments and levels are left out unless a method treats that shell by name."]}, "notes": ["VASP calculated the vibrations at Γ from displacements in rev-vdW-DF2, for the relaxed crystal."], "values": {"lowest_optical_vibration_at_Γ_in_cm⁻¹": 107, "highest_vibration_at_Γ_without_the_longitudinal_shift_in_cm⁻¹": 1031}, "structure": {"origin_choice": 2, "cell": {"a": 6.851, "c": 6.004}, "sites": [["Er", "4a", 0, 0.75, 0.125], ["P", "4b", 0, 0.25, 0.375], ["O", "16h", 0, 0.0735, 0.2131]], "relaxed_in": "rev-vdW-DF2", "starting_structure": "a measured one from the Crystallography Open Database"}, "notes_on_the_results": {"notes": ["Optical vibrations at Γ in cm⁻¹, each with the element that has the largest share of its kinetic energy: 107 (100% O), 129 (×2, 76% Er), 139 (95% Er), 180 (×2, 75% O), 199 (×2, 50% O), 227 (100% O), 261 (55% O), 298 (×2, 72% O), 305 (66% O), 309 (100% O), 333 (×2, 96% O), 398 (100% O), 468 (100% O), 491 (×2, 71% O), 540 (100% O), 551 (×2, 78% O), 610 (65% O), 633 (70% O), 953 (100% O), 959 (×2, 59% O), 967 (100% O), 989 (×2, 60% O), 1029 (56% O), 1031 (61% O). In a polar crystal these are the transverse frequencies.", "Each element's frequency in cm⁻¹, if one of its atoms moved in every primitive cell, all in step, with the other atoms held, as a root mean square over sites and directions: Er 152, P 711 and O 579. The root mean square of all the frequencies at Γ, with the three acoustic ones as zero, is 558 cm⁻¹."]}, "run_times": {"this_calculation": ["VASP, rev-vdW-DF2 forces in one displaced cell for Γ phonons, 8 runs (12 atoms, 4×4×4 k-mesh): 52 s to 2.3 min each on 16 vCPUs, summing to 9.6 min."]}}